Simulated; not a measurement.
{"formula": "BaGa2Si2O8", "space_group": "C2/c", "property": "the electronic and static permittivities, Born charges and optical vibrations at Γ", "method": {"name": "the dielectric response, starting from the crystal as relaxed in r²SCAN+D3", "program": "our DFT code", "run_in": "r²SCAN+D3", "as_run": ["Our DFT code calculated the response to a field and the vibrations at Γ by perturbation theory in r²SCAN+D3, for the relaxed crystal."], "by_quantity": ["birefringence: r²SCAN+D3, of the electrons alone, at long wavelengths; in size", "refractive index: r²SCAN+D3, of the electrons alone, at long wavelengths"], "in_general": "Perturbation theory gives the electronic permittivity and, except in most magnets, the Born charges. Where it can't take the ground state's functional, another stands in. Harmonic vibrations give the ions' part. Against measurements, r²SCAN's electronic permittivity was typically 5% off (HSE06's 2%), at worst 31% high or 66% low, and the top frequency 3%. Across 120 crystals, r²SCAN's static permittivity was typically 4% off below 20, and 21% above. Our DFT code gives the electrons' response and force constants. A repeat uses VASP. Our own scripts take slopes where runs give only forces or Berry phases, impose symmetry and sum rules, find the modes, and apply Gonze and Lee's formulas."}, "notes": ["Our DFT code calculated the response to a field and the vibrations at Γ by perturbation theory in r²SCAN+D3, for the relaxed crystal."], "values": {"electronic_permittivity": 2.71, "static_permittivity": 7.9, "refractive_index": 1.646, "birefringence": 0.017, "lowest_optical_vibration_at_Γ_in_cm⁻¹": 45, "highest_vibration_at_Γ_without_the_longitudinal_shift_in_cm⁻¹": 1087, "highest_vibration_at_Γ_with_the_longitudinal_shift_in_cm⁻¹": 1106}, "structure": {"cell": {"a": 13.455, "b": 13.206, "c": 8.715, "beta": 100.88}, "sites": [["Ba", "8f", 0.1861, 0.2496, 0.2152], ["Ga", "8f", 0.0761, 0.1235, 0.5326], ["Ga", "8f", 0.13, 0.4341, 0.8851], ["Si", "8f", 0.0767, 0.362, 0.5192], ["Si", "8f", 0.1446, 0.0704, 0.9041], ["O", "8f", 0.0448, 0.3677, 0.9917], ["O", "8f", 0.0607, 0.1158, 0.9981], ["O", "8f", 0.1067, 0.2494, 0.4672], ["O", "8f", 0.1157, 0.4305, 0.3871], ["O", "8f", 0.1361, 0.0514, 0.3965], ["O", "8f", 0.1383, 0.3838, 0.6941], ["O", "8f", 0.142, 0.1196, 0.7336], ["O", "8f", 0.2502, 0.1161, 0.0039]], "relaxed_in": "r²SCAN+D3", "starting_structure": "a measured one from the Crystallography Open Database"}, "notes_on_the_results": {"notes": ["Electronic permittivity ε∞, with the ions held: 2.71 along b, and from 2.68 to 2.74 in the plane of a and c, with a mean of 2.71. Well below the gap and above the vibrations, the mean gives a refractive index of 1.646, and the birefringence is 0.017.", "Born charges in e, as means over directions, with their range over an element's sites: Ba +2.69, Ga +2.76 to +2.78, Si +3.09 to +3.13, O −1.90 to −1.70.", "Static permittivity, with the ions free and the cell held: 7.71 along b, and from 6.24 to 9.70 in the plane of a and c, with a mean of 7.88. Of the 5.17 that the ions add to the mean, 1.05 comes from the vibration at 61 cm⁻¹ (kinetic energy 53% Ba, 29% O and 12% Ga) and 0.54 from that at 101 cm⁻¹ (59% Ba, 24% O and 12% Ga). The lowest vibration that adds 0.1 or more is at 51 cm⁻¹ (55% Ba, 23% O and 16% Ga), and adds 0.22. The polar vibrations' mean frequency, weighted by what each adds and taken over inverse squares, is 98 cm⁻¹.", "Optical vibrations at Γ, without the longitudinal shift, run from 45 to 1087 cm⁻¹, and number 153. The lowest one's kinetic energy is 72% Ba and 20% O, and the highest one's 68% O and 32% Si. With the field that a long polar wave brings, the highest frequency in any direction is 1106 cm⁻¹."]}, "run_times": {"this_calculation": ["Our DFT code, r²SCAN+D3 DFPT Γ-point phonons, permittivity and Born charges with their ground state (52 atoms, 18 k-points, 18-point k-mesh for the density and further k-points of its own for the field's response): 15 min on 16 vCPUs (Intel Xeon)."]}}